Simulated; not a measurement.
{"formula": "Hg3Al2Se6", "space_group": "R3", "property": "Bader charges", "method": {"name": "r²SCAN+rVV10, with Bader's analysis of the density", "program": "our DFT code", "known_error": "In our tests on over 100 crystals, our DFT code's and VASP's mean charges of an element differed by 0.01 e in the median, and by about 0.3 e at most, in perchlorates, where our DFT code's match a calculation with all the electrons."}, "notes": ["Sites are numbered by element in the order of the structure's list, and are given only where an element's atoms differ by 0.05 e or more.", "A Bader charge is not an oxidation state: in a salt it's usually smaller, and in an alloy it also counts how the atoms share the space.", "Our own script averages the atoms' charges, and gives any maximum of the density on a bond between two like atoms of a non-metal or metalloid to those atoms.", "The values leave out spin–orbit coupling.", "The remaining notes are on the crystal's structure and ground state.", "Without spin–orbit coupling, a narrow gap in r²SCAN+rVV10 of a compound of Sb, Te, Hg or Tl can be too wide as well as too narrow."], "structure": {"cell": {"a": 7.189, "c": 20.011}, "sites": [["Hg", "9b", 0.0069, 0.2966, 0], ["Al", "3a", 0, 0, 0.1674], ["Al", "3a", 0, 0, 0.5019], ["Se", "3a", 0, 0, 0.2858], ["Se", "3a", 0, 0, 0.6217], ["Se", "3a", 0, 0, 0.9269], ["Se", "9b", 0.0228, 0.333, 0.1308]], "relaxed_in": "r²SCAN+rVV10", "starting_structure": "a calculated one, made by putting other elements into a structure from the Materials Project or the Crystallography Open Database and relaxing it with the learned potential PET-OMat"}, "values": {"mean_charges_e": {"Hg": 0.42, "Al": 2.21, "Se": -0.95}, "charges_of_unlike_sites_e": {"Se1": -0.9, "Se2": -0.9, "Se3": -0.31, "Se4": -1.19}, "mean_basin_volumes_Å3": {"Hg": 25.5, "Al": 6.7, "Se": 34.8}}, "ground_state": {"method": "r²SCAN+rVV10", "program": "our DFT code", "energy_above_hull_meV_per_atom": 50, "magnetic_order": "none"}, "run_times": {"this_property": ["Our DFT code, r²SCAN+rVV10 single point with Bader charges (11 atoms, 162 k-points): 32 s on 16 vCPUs (Intel Xeon)."]}}